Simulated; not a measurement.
{"formula": "WO2Cl2", "space_group": "Pmc2_1", "property": "point defect", "of": {"defect": "interstitial O"}, "method": {"name": "r²SCAN+rVV10 supercell at one k-point, searched from several starting structures in PBEsol, corrected for its size, and set against HSE06's band edges", "program": "VASP 6.6.1, with our DFT code for the band edges and the permittivity, and pydefect 0.10.1 for the correction"}, "notes": ["Charges from +4 to −2 were calculated, in a supercell of 50 atoms whose images lie 10.9 Å apart. There, at one mean-value k-point, away from Γ, VASP relaxed 23 defect structures with PBEsol, and then, with r²SCAN+rVV10, the best at each charge that the defect held. A relaxation stops, often at its first step in the second functional, once it is predicted to gain under 4 meV more in the first or 8 meV in the second, and that gain is counted. One that runs out of steps may have up to 50 meV left. The size correction (after Kumagai and Oba) uses a static permittivity of 3.9 to 8.9 by axis.", "The remaining notes are on the crystal's structure and ground state.", "The gap in r²SCAN+rVV10 is typically 20 to 30% too narrow, by our tests."], "caution": "Some of these results are doubtful; see the notes after them.", "structure": {"cell": {"a": 7.978, "b": 3.865, "c": 7.623}, "sites": [["W", "2a", 0, 0.0554, 0], ["O", "2a", 0, 0.0071, 0.2308], ["O", "2a", 0, 0.4925, 0.483], ["Cl", "4c", 0.2838, 0.0165, 0.4664]], "relaxed_in": "r²SCAN+rVV10", "starting_structure": "a calculated one from the Materials Project"}, "values": {"host_band_gap_eV": 3.2, "stable_charges": [0], "further_charges_may_be_stable": true, "transition_levels": [], "formation_energy_with_fermi_level_at_valence_band_top_eV": {"0": 3.97}, "formation_energy_with_fermi_level_in_mid_gap_eV": 3.97, "growth_for_these_energies": {"chemical_potentials_from_elements_at_0_K_eV": {"O": -2.54}, "in_equilibrium_with": ["solid WOCl₄ from the Materials Project", "solid W₁₇O₄₇ from the Materials Project"]}}, "ground_state": {"method": "r²SCAN+rVV10", "program": "our DFT code", "energy_above_hull_meV_per_atom": 17, "magnetic_order": "none"}, "notes_on_the_results": {"notes": ["Aligned by the mean electrostatic potential, HSE06's valence-band top lies 0.54 eV below r²SCAN+rVV10's, and its conduction-band bottom 0.24 eV above r²SCAN+rVV10's, whose gap is 2.41 eV with the supercell's settings. These values leave out spin–orbit coupling, which narrows the ground state's gap by 0.07 eV. Unless it is said below, a deep level stays put while those edges move, so its depth changes by that edge's shift.", "At a charge of 0, it has 1 O at 1.49 Å, and one Cl atom has moved 0.9 Å away from it. At a charge of +2, it has 1 O at 1.50 Å, and one Cl atom has moved 2.3 Å away from it. At a charge of +3, with one unpaired electron and 86% of the atoms' spin on two O, it has 1 O at 1.37 Å, and one Cl atom has moved 2.3 Å away from it. At a charge of +4, it has 1 Cl at 1.68 Å and 1 W at 1.94 Å, and one Cl atom has moved 2.2 Å off its site.", "By these energies the crystal can't form from Cl₂ and O₂ at 1000 K and 1 bar (−1.20 eV for Cl and −1.10 eV for O), so the growth that needs the least of those gases is taken, whether or not it is the best. From its element at 0 K, whatever else that would form, it costs 2.54 eV less.", "The following capture's numbers are only for information, and aren't settled, since the energy of one of its two charges isn't. At a charge of +2 the defect can capture an electron from the conduction-band bottom, which frees 1.76 eV. Its luminescence isn't settled, since with the atoms held the charge of +1 didn't stay on the defect, so these numbers are only for information. The atoms then rearrange, by 23.1 amu^½ Å in mass-weighted distance, and give 1.14 eV to phonons, so the emission peaks at 0.62 eV. Of that relaxation, 0.11 eV is the correction for the cell's size, mostly for the ions' polarisation beyond it. The motion and its forces are only those within the cell. An atom moves by 1.5 Å or more, so that distance is too long if a like site lies nearer. By the forces that set off that motion, the phonons' mean energy is 20 meV, and so the Huang–Rhys factor is 57. That makes the band 0.36 eV wide at half its height in the cold, and 0.59 eV at 300 K. The two states' parabolas cross 0.08 eV up, which is the classical barrier to capture without light. Any error in HSE06's gap passes into these energies. This capture is at the level (+2/+1), 1.44 eV above the valence-band top and 1.76 eV below the conduction-band bottom. That isn't among the levels above, since the state at a charge of +1 misses being stable by 0.28 eV where it comes nearest. In that state, with one unpaired electron and 87% of the atoms' spin on two Cl and two O, it has 1 O at 1.42 Å, and one Cl atom has moved 1.1 Å away from it.", "At a charge of +4 at least one starting structure didn't settle, or rearranged the whole cell, and is left out.", "At a charge of +2, but for the move of the valence-band top to HSE06's, holes are bound hardly more deeply than in the perfect crystal, if at all, and may lie on the host. So that charge isn't counted. Whether a charge more positive than 0 is stable isn't known, since that turns on an energy that this method can't give.", "These numbers aren't settled, and are only for information. With the Fermi level at the valence-band top, the formation energy came out at 1.28 eV at a charge of +4, 1.32 eV at +3, 1.64 eV at +2 and 3.08 eV at +1. Counted from the valence-band top, the runs put the level (+4/+3) at 0.04 eV, the level (+3/+2) at 0.32 eV and the level (+2/0) at 1.16 eV.", "With the Fermi level at the valence-band top, the formation energy is 11.79 eV at a charge of −2. By these runs that charge is never stable, and in a larger cell the defect may not keep it.", "Each charge's spin was chosen at a k-point that splits degenerate levels, and in PBEsol unless another came close there, so a higher one may be the true one. Only its likeliest places were calculated, so a lower one may have been missed. At a charge of +2 and +3 it has pushed one Cl so far that it may have taken that atom's site, and left that atom as the interstitial. The two may then cost less apart. Only the nearest neighbours are listed, so longer bonds may be left out. In such a compound of W, HSE06's gap may be too wide as well as too narrow, and the levels' depths err with it. The edges' error also passes into the formation energies of charged states, and of those with a shallow or localised carrier.", "The remaining notes are on the crystal's structure and ground state.", "The crystal lies 17 meV per atom above another structure of this formula, one from our own calculations in space group Cc."], "on_the_method": {"known_error": "This sort of defect wasn't checked systematically, but donors' levels deeper than 0.1 eV were 0.4 eV from measured ones on average, and anion vacancies' 0.6 eV; formation energies were 0.5 eV off for Schottky and Frenkel pairs, nearly all in halides, and a like calculation of neutral oxygen vacancies was 0.8 eV off."}}, "run_times": {"this_property": ["Our DFT code, r²SCAN single point, 2 runs (10 atoms): 11 s (40 k-points) and 18 s (160 k-points) on 4 vCPUs (AMD EPYC).", "Our DFT code, r²SCAN single point with band energies, 2 runs (10 atoms, 40 k-points): 12 s (bands at 20 k-points) and 24 s (bands at 69 k-points) on 4 vCPUs (AMD EPYC).", "Our DFT code, HSE06 single point with band energies (10 atoms, 54 k-points, bands at 4 k-points): 63 s on 16 vCPUs (AMD EPYC).", "Our DFT code, r²SCAN single point with band energies (10 atoms, 108 k-points, bands at 4 k-points): 10 s on 4 vCPUs (AMD EPYC).", "Our DFT code, r²SCAN DFPT Γ-point phonons, permittivity and Born charges with their ground state (10 atoms, 72 k-points, further k-points of its own for the field's response): 33 s on 16 vCPUs (AMD EPYC).", "pydefect, finite-size charge corrections, 26 runs: 2 to 3 s each on 4 vCPUs (AMD EPYC), summing to 60 s.", "Its runs, timed or not, include those on the perfect crystal, and any on an element, but not those behind its hull of competing phases."]}}